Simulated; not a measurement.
{"formula": "LiCm2RuO6", "space_group": "P2_1/c", "property": "refractive index and optical absorption", "method": {"name": "r²SCAN by independent particles, moved to HSE06's gap, without excitons, local fields, phonons or spin–orbit coupling", "program": "dft", "known_error": "We have no test on magnets, and in our tests on 54 other crystals with direct gaps over 1.2 eV, it missed the refractive index measured below the gap by 3% on average."}, "notes": ["The onsets share the error of HSE06's gap. We have no test on such magnets, and in our tests on four magnetic dioxides of actinides HSE06 missed the measured gap by 0.3 eV on average.", "Coordinates of k are in the reciprocal axes of the conventional cell.", "The remaining notes are on the crystal's structure and ground state.", "Nearly all the compounds of Cm from which the hull is built are copies of like elements' compounds, so a missing competing phase is likelier than usual.", "With spin–orbit coupling a gap in r²SCAN is usually too narrow, so it needn't be nearer the real one than the gap without.", "The magnetic orders were compared without spin–orbit coupling, which is strong on Ru, and can change which is lowest.", "r²SCAN can choose the wrong magnetic order, or give one to a crystal that really has none."], "caution": "Some of these results are doubtful; see the notes after them.", "values": {"refractive_index_at_long_wavelengths": 2.5, "electronic_permittivity": 6.27, "refractive_index_at_589_nm": 2.82, "refractive_index_at_589_nm_by_polarisation": {"along c": 2.73, "perpendicular to the bc plane": 2.83, "along b": 2.9}, "birefringence_at_long_wavelengths": 0.097, "birefringence_at_589_nm": 0.176, "abbe_number": null, "onset_of_direct_absorption_at_1_per_μm_eV": 2.43, "onset_above_band_gap_eV": 0.12, "onset_of_direct_absorption_at_10_per_μm_eV": 2.58, "direct_absorption_at_589_nm_per_μm": 0, "efficiency_of_an_ideal_solar_cell_0.5_μm_thick_by_direct_absorption_percent": 13.4}, "structure": {"cell": {"a": 5.362, "b": 5.766, "c": 9.281, "beta": 124.59}, "sites": [["Li", "2a", 0, 0, 0], ["Cm", "4e", 0.2306, 0.0748, 0.7485], ["Ru", "2d", 0.5, 0, 0.5], ["O", "4e", 0.1519, 0.1827, 0.4514], ["O", "4e", 0.2678, 0.7105, 0.4446], ["O", "4e", 0.3574, 0.0324, 0.2549]], "relaxed_in": "r²SCAN", "starting_structure": "a guess, made by putting other elements into another crystal's structure, with its cell estimated from like compounds, by learned potentials and a fit to DFT's volumes"}, "ground_state": {"method": "r²SCAN", "program": "dft", "energy_above_hull_meV_per_atom": 0, "magnetic_order": "ferrimagnetic"}, "notes_on_the_results": {"notes": ["Every transition is moved up by 1.21 eV, which makes the least direct gap 2.36 eV, as in HSE06. The band gap in HSE06 is 2.31 eV, and without phonons nothing is absorbed between the two.", "The transition across r²SCAN's least direct gap, at the zone-boundary point k = (0.5, 0.5, −0.5), is forbidden or nearly so: its Kane energy 2|p|²/m is under 0.01 eV. No transition at that point up to 3.0 eV higher has a mean Kane energy of 1 eV.", "The polarisations' onsets lie close together: their spread, from where one reaches 1 per μm to where all do, is 0.05 eV.", "Up to 9 eV, the mean ε₂, smoothed by 0.1 eV, has peaks of 8.4 at 3.0 eV, 5.3 at 6.4 eV and 6.6 at 7.6 eV.", "The mean index rises by 0.7137 from 656 to 486 nm, for an Abbe number of 2.6, which doesn't count, since the crystal absorbs at or near those wavelengths.", "Sunlight (AM1.5G) offers 8.8 mA/cm² above the band gap of 2.31 eV, of which a film 500 nm thick on a mirror, with no reflection at its front, absorbs 7.2 by direct transitions. With only the radiative loss of a perfect absorber with that gap, a film's efficiency would be 13.4%. That is as uncertain as the absorption near the edge.", "The shift exceeds the gap that it corrects, so the strength of the absorption near the edge is uncertain. Where that absorption is strong, the index is uncertain too, even at long wavelengths. In a magnet one shift for all transitions is crude, and those within an ion's own shell, which colour many such crystals, are missing. With Cm, spin–orbit coupling could lower the edge by anything from almost nothing to about 1.2 eV, and no value from this spectrum is corrected for that. If p, d or f levels of Cm form a band edge, spin–orbit coupling mixes them, which can brighten a weak or forbidden transition, though not one that parity forbids. r²SCAN misplaces the f levels of Cm, so the transitions from or to them are unreliable.", "The remaining notes are on the crystal's structure and ground state.", "Without a U, the gap in r²SCAN of a compound with moments on an open d shell can be several times too narrow."]}, "run_times": {"this_property": ["HSE06 single point with band energies (20 atoms, 36 k-points, bands at 8 k-points, spin-polarised): 6.2 min on 16 vCPUs (Intel Xeon).", "r²SCAN single point with independent-particle optics, 2 runs (20 atoms, 168 k-points, spin-polarised): 74 s (1 k-point for the optics, 84 empty bands) and 7.2 min (112 empty bands, k·p interpolation between the k-points) on 16 vCPUs.", "Together these used 3.9 vCPU-hours."]}}